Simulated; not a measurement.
{"formula": "Cu6TaVSe8", "space_group": "P-4m2", "property": "relaxed structure and formation energy", "method": {"name": "r²SCAN", "program": "dft", "known_error": "On compounds other than oxides and halides in our tests, it missed measured formation enthalpies by 0.06 eV per atom and volumes by 1.6% on average. Its competing phases and elements may have used any of our builds. Put on one zero, their energies agreed within 0.13 meV per atom in nine of ten, but about one magnetic run in fifty ended in another state."}, "notes": ["A learned potential took the relaxation's first steps, and DFT finished it. No distortion of lower symmetry was looked for, except any that an order of spins or orbitals brings, so the crystal may be unstable against one.", "The values with spin–orbit coupling rest on a further run, with no atom moved. All the others leave it out.", "The hull is built from a list of measured and predicted phases of these elements, in the same method. Most of those were relaxed by a learned potential and then loosely by DFT, which in a few left the potential's cell as it was.", "In our tests the cohesive energies of 22 transition metals missed by 0.4 eV per atom on average, and a compound carries its elements' errors in proportion.", "A label such as Cu1 counts that element's sites, in the structure's order.", "The formation energy is relative to fcc Cu, bcc Ta, bcc V and trigonal Se.", "Our list of phases has no other structure of this formula, so none was compared.", "The relaxed crystal is itself among the listed phases, one from the Materials Project.", "r²SCAN puts Cu's and Ag's filled d levels too high, so such a compound's gap is typically 0.6 to 1.1 eV too narrow, and can close."], "caution": "Some of these results are doubtful; see the notes after them.", "structure": {"cell": {"a": 7.95, "c": 5.623}, "sites": [["Cu", "1a", 0, 0, 0], ["Cu", "1b", 0.5, 0.5, 0], ["Cu", "4i", 0.2479, 0.2479, 0.5], ["Ta", "1c", 0.5, 0.5, 0.5], ["V", "1d", 0, 0, 0.5], ["Se", "4j", 0.2406, 0, 0.2583], ["Se", "4k", 0.2486, 0.5, 0.2498]], "relaxed_in": "r²SCAN", "before_relaxation": {"source": "a calculated one from the Materials Project", "space_group": "P-4m2", "cell": {"a": 7.998, "c": 5.656}, "sites": [["Cu", "1a", 0, 0, 0], ["Cu", "1b", 0.5, 0.5, 0], ["Cu", "4i", 0.2479, 0.2479, 0.5], ["Ta", "1c", 0.5, 0.5, 0.5], ["V", "1d", 0, 0, 0.5], ["Se", "4j", 0.2414, 0, 0.2583], ["Se", "4k", 0.2484, 0.5, 0.2488]]}}, "values": {"formation_energy_eV_per_atom": -0.588, "energy_above_hull_meV_per_atom": 0, "cohesive_energy_eV_per_atom": 4.1, "band_gap_eV": 1.1, "density_g_per_cm3": 5.82, "volume_Å3_per_atom": 22.21, "magnetic_order": "none", "formation_energy_with_spin_orbit_eV_per_atom": -0.586, "band_gap_with_spin_orbit_eV": 1.08, "dimensions_of_bonding": 3, "is_polar": false, "nearest_neighbours_Å": {"V–Se": 2.35, "Cu–Se": 2.39, "Ta–Se": 2.44}, "neighbours": {"Cu1": "4 Se at 2.40 Å and 2 V at 2.81 Å [CuSe₄ tetrahedron]", "Cu2": "4 Se at 2.44 Å and 2 Ta at 2.81 Å [CuSe₄ tetrahedron]", "Cu3": "4 Se (2 at 2.39 and 2 at 2.45 Å), 1 V at 2.79 Å and 1 Ta at 2.83 Å [CuSe₄ tetrahedron]", "Ta": "4 Se at 2.44 Å and 6 Cu (2 at 2.81 and 4 at 2.83 Å) [TaSe₄ tetrahedron]", "V": "4 Se at 2.35 Å and 6 Cu (4 at 2.79 and 2 at 2.81 Å) [VSe₄ tetrahedron]", "Se1": "1 V at 2.35 Å and 3 Cu (2 at 2.39 and 1 at 2.40 Å)", "Se2": "3 Cu (1 at 2.44 and 2 at 2.45 Å) and 1 Ta at 2.44 Å"}, "shortest_distances_of_other_pairs_Å": {"Cu–Cu": 3.94}, "lowest_mixture_of_other_formulas": [{"formula": "Cu3TaSe4", "space_group": "P-43m", "share_of_atoms": 0.5, "formation_energy_eV_per_atom": -0.599, "structure_is_from": "the Materials Project"}, {"formula": "Cu3VSe4", "space_group": "P-43m", "share_of_atoms": 0.5, "formation_energy_eV_per_atom": -0.576, "structure_is_from": "the Materials Project"}], "energy_above_that_mixture_meV_per_atom": 0}, "notes_on_the_results": {"notes": ["Through its 4 Se, Cu1 shares edges with 2 V, and corners with 8 Cu (Cu–Se–Cu 111°). Through its 4 Se, Cu2 shares edges with 2 Ta, and corners with 8 Cu (Cu–Se–Cu 109°). Through its 4 Se, Cu3 shares edges with 1 Ta and 1 V, and corners with 8 Cu (Cu–Se–Cu 109 to 111°). Through its 4 Se, Ta shares edges with 6 Cu. Through its 4 Se, V shares edges with 6 Cu.", "No moments survive from a start with parallel spins.", "Whether the band gap is direct is left open, since the calculated cell is nearly 8 copies of a smaller one, whose bands it folds together."]}, "run_times": {"relaxation_and_ground_state": ["r²SCAN single point, 3 runs (16 atoms): from 11 s (16 k-points) to 40 s (175 k-points) on 4 vCPUs (AMD EPYC), summing to 80 s.", "r²SCAN relaxation (16 atoms, 24 k-points, 4 steps): 24 s on 4 vCPUs (AMD EPYC).", "r²SCAN single point with band energies (16 atoms, 24 k-points, bands at 40 k-points): 16 s on 16 vCPUs (AMD EPYC).", "r²SCAN single point with band energies (16 atoms, 24 k-points, bands at 11 k-points): 24 s on 4 vCPUs (AMD EPYC).", "r²SCAN+SOC single point with band energies (16 atoms, 16 k-points, bands at 10 k-points): 22 s on 16 vCPUs (AMD EPYC).", "Together these used 19 vCPU-minutes."]}}